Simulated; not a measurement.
{"formula": "KTlAg2I4", "space_group": "I222", "property": "orbital make-up of the electronic states", "method": {"name": "r²SCAN+rVV10, with Löwdin's projections of the states", "program": "our DFT code", "known_error": "In our tests on 61 crystals, our DFT code and VASP agreed within 0.05 eV on a centre and 1 point on a share nine times in ten, but another choice of orbitals often changes a share by 10 to 60% of itself, and typically moves a centre by 0.1 eV, or by 0.3 for an early metal's d and 0.7 for a metal's p."}, "notes": ["Our DFT code projects the states on free atoms' orbitals, made orthogonal by Löwdin's method, and our own script averages over energy, so counts and shares are approximate.", "A shell's centre is the mean energy of the middle 80% of its filled states, over all its element's atoms, and its marks are the means around their 10% and 90% points. Its count includes its share of the bonds, so a formally empty shell has one too.", "Energies are from the valence-band top, and states are counted down to −12 eV, or −17 for K 3p, Tl 6s, Tl 6p and I 5p. A shell may have gaps between its marks, so its centre is a mean and needn't be a level. Weight in a distant band can pull a mark far out, and the centre too.", "The shares of the highest filled and the lowest empty state are means over any states that are degenerate with them. Those within 0.3 eV can differ, since a flatter band nearby can outweigh that state.", "These states are calculated without spin–orbit coupling, which would split I 5p and Tl 6p.", "The remaining notes are on the crystal's structure and ground state.", "r²SCAN+rVV10 puts Cu's and Ag's filled d levels too high, so such a compound's gap is typically 1 to 2 eV too narrow, and can close."], "caution": "Some of these results are doubtful; see the notes after them.", "values": {"filled_shells": {"K 3p": {"electrons_per_atom": 6.0, "centre_eV": -13.53, "lower_mark_eV": -13.6, "upper_mark_eV": -13.4}, "Tl 6s": {"electrons_per_atom": 2.0, "centre_eV": -4.49, "lower_mark_eV": -5.4, "upper_mark_eV": -1.0}, "Tl 6p": {"electrons_per_atom": 1.0, "centre_eV": null, "lower_mark_eV": null, "upper_mark_eV": -1.4}, "Ag 4d": {"electrons_per_atom": 9.9, "centre_eV": -3.32, "lower_mark_eV": -4.2, "upper_mark_eV": -1.9}, "I 5p": {"electrons_per_atom": 5.4, "centre_eV": -1.94, "lower_mark_eV": -4.0, "upper_mark_eV": -0.8}}, "shares_within_0.3_eV_of_the_valence_band_top_percent": {"I 5p": 59, "Ag 4d": 27, "the rest": 13}, "shares_within_0.3_eV_of_the_conduction_band_bottom_percent": {"I 5p": 31, "Ag 4d": 6, "Tl 6p": 1, "the rest": 62}, "shares_of_the_highest_filled_state_percent": {"I 5p": 58, "Ag 4d": 28, "Tl 6p": 1, "the rest": 13}, "shares_of_the_lowest_empty_state_percent": {"I 5p": 37, "Ag 4d": 10, "the rest": 53}}, "structure": {"cell": {"a": 8.377, "b": 8.407, "c": 8.407}, "sites": [["K", "2a", 0, 0, 0], ["Tl", "2c", 0, 0, 0.5], ["Ag", "4j", 0, 0.5, 0.1736], ["I", "8k", 0.222, 0.2779, 0.2182]], "relaxed_in": "r²SCAN+rVV10", "starting_structure": "a calculated one from the Alexandria database"}, "ground_state": {"method": "r²SCAN+rVV10", "program": "our DFT code", "energy_above_hull_meV_per_atom": 68, "magnetic_order": "none"}, "notes_on_the_results": {"notes": ["Part of Tl 6p lies far down, among the s bands, which pull its lower mark down to −12.3 eV, and can pull its centre too, which comes out at −3.74 eV, so neither is given as a value.", "The highest energy at which K 3p holds most of the states is −13.49 eV, and the next band begins 0.80 eV above that.", "The rest of the states lies in shells that aren't named, such as most elements' outer s, or in no orbital, as between the atoms. At the conduction-band bottom it is so large that the named shells are a poor description. Most metals' empty p shells aren't projected on, so their neighbours' counts and shares take in part of that weight."]}, "run_times": {"this_property": ["Our DFT code, r²SCAN+rVV10 single point with density of states (8 atoms, 5×5×5 k-mesh, 10×10×10 k-mesh for the density of states): 58 s on 16 vCPUs (Intel Xeon)."]}}